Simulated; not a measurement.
{"formula": "NiNb3Se6", "space_group": "P6_322", "property": "altermagnetism and spin splitting", "method": {"name": "r²SCAN", "program": "dft", "known_error": "Its classing of a given order agreed with a second analysis for all 137 antiferromagnets in our tests, and r²SCAN overstated the largest splitting by 40% in the one metal that we set against photoemission (Yang et al., arXiv:2405.12575)."}, "notes": ["A mean splitting is over a k-mesh with points where symmetry allows no splitting, which in our tests made it typically 5% too low, and can hide most of a small one.", "The search can miss an order that alternates from cell to cell, which would be no altermagnet. In our tests on 166 altermagnets that such a search had put below all other sorts of order, a missed one cut that lead by over 25% in a quarter of them, and lay below the altermagnet in two.", "The remaining notes are on the crystal's structure and ground state.", "Without a U, r²SCAN can turn an insulating sulfide or selenide with moments into a metal, as r²SCAN did GaV₄S₈ in our tests, though most such metals had no gap in HSE06 either.", "r²SCAN can give a metal moments that are too large, or that the real one lacks, and can choose the wrong order."], "values": {"is_altermagnet": true, "largest_spin_moment_within_a_sphere_μB": 1.14, "wave_type": "g", "mean_splitting_in_the_top_1_eV_of_filled_states_eV": 0.028, "mean_splitting_in_the_bottom_1_eV_of_empty_states_eV": 0.011, "largest_splitting_in_those_filled_states_eV": 0.271, "largest_spin_polarisation_of_a_current_percent": 0, "is_clearly_below_other_sorts_of_order": true, "best_other_order_less_best_altermagnet_meV_per_magnetic_atom": 7.1}, "structure": {"cell": {"a": 6.048, "c": 12.575}, "sites": [["Ni", "2c", "1/3", "2/3", 0.25], ["Nb", "2a", 0, 0, 0], ["Nb", "4f", "1/3", "2/3", 0.5007], ["Se", "12i", 0.0023, 0.3332, 0.8682]], "relaxed_in": "r²SCAN", "starting_structure": "a calculated one from the Materials Project"}, "ground_state": {"method": "r²SCAN", "program": "dft", "energy_above_hull_meV_per_atom": 6, "magnetic_order": "antiferromagnetic"}, "notes_on_the_results": {"notes": ["In the calculated order, spins are parallel out to 6.05 Å, and opposed in all of the Ni–Ni pairs at 7.19 Å and in all at 9.40 Å. The real crystal's pattern can be another.", "It is an altermagnet, of g-wave type. No translation or inversion takes one spin's atoms to the other's, but a sixfold screw rotation does. So the two spins' bands are split, with a sign that changes across four surfaces through Γ. Of the orders that were searched, the best that isn't an altermagnet lies 7.1 meV per Ni higher. That compares the best order of each sort on the structure and k-points of the search's rougher runs, and so leaves out what each gains by relaxing. Some planes of its magnetic atoms lie 6.3 Å apart, and with the spins reversed in every other period across those it would be no altermagnet. With no atom moved, that order lies 8.2 meV per Ni higher. The energy that is given for the best other order counts that one too.", "The splittings leave out spin–orbit coupling, and are between each band and the same band of the other spin at its k-point. The largest splitting found in the top 1 eV of the filled states is 0.27 eV, between −1.04 and −0.77 eV from the Fermi level, at a point near k = (0.27, 0.18, 0.17). Bands are paired in order of energy, which understates a splitting where they cross. By its symmetry, a current is unpolarised in every direction. Here k is in the reciprocal axes of the conventional cell."]}, "run_times": {"this_property": ["r²SCAN single point, 2 runs (spin-polarised): 36 s (20 atoms, 144 k-points) and 76 s (40 atoms, 72 k-points) on 16 vCPUs (AMD EPYC)."]}}